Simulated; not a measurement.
{"series": "A free film of polar orthorhombic (Pca2₁) HfO2 with (001) faces, 4 layers of cations thick, bare", "what_changes": "the strain", "about": "These values are gathered from the members' own records, and the series may have further members that aren't given here. A pair of members is compared in the methods that have both. The methods disagree on it if two put it in opposite orders, each by more than any stated margin, and it's otherwise too close to tell if one is within that margin. Signs are counted likewise. A percentage is null where the mean size is within the margin. Agreement between methods doesn't show that they're right.", "quantities": [{"quantity": "the film's energy over the compound's usual crystal, in meV per cation", "methods_and_checks": ["Single points, in VASP unless another code is named, on r²SCAN+rVV10 structures that the learned potential PET-MAD searched, at 0 K with static nuclei. One-shot HSE06 is HSE06's energy and levels on r²SCAN+rVV10's orbitals, without self-consistency. r²SCAN+rVV10's bare surface energies, as means over Wulff shapes, against 17 measured on oxides, nearly all by calorimetry on powders: 28% off on average (our mark is 25%), and 7 are too large in size; the changes between them are 79% off (mark 50%), and 37 of 49 go the right way. This missed our marks. The measurements disagree too: monoclinic ZrO2 has 3.45 J/m² by its heat of solution (Radha et al., 2009), and 1.93 by that of adsorbing water (Drazin and Castro, 2015). r²SCAN+rVV10's shifts of the outer atoms, against 18 from diffraction on TiO2, Al2O3, MgO and ZnO: 64% off on average (our mark is 40%), and 12 are too large in size; 16 of 18 have the right sign. This missed our marks. A search with twice the effort, from another seed, found a lower form, by over 0.02 J/m², in 0 of 40 bare films that keep their phase. The largest gain was 0.00 J/m², or 0% of their mean surface energy. The records give the forms so found, but a film with no such start may have missed as much."], "members": [{"member": "at its crystal's own lattice", "note": "It has left its phase, as it was cut, and its middle fits the non-polar orthorhombic (Pbcn) crystal.", "r²SCAN+rVV10": 844.3, "r²SCAN": 729.2, "PBEsol": 726.2, "LDA": 872.5, "one-shot HSE06": 659.3, "HSE06": 658.4}, {"member": "with its lattice free", "note": "It has left its phase, as it was cut. DFT relaxed no start in that phase.", "r²SCAN+rVV10": 649.1, "r²SCAN": 554.1, "PBEsol": 529.7, "LDA": 628.5, "one-shot HSE06": 488.8, "HSE06": 488.1}], "agreement": {"margin": 4.0, "all methods": {"on_each_member's_sign": {"agree": 2, "disagree": 0}, "on_each_pair's_order": {"agree": 1, "disagree": 0}}, "r²SCAN against r²SCAN+rVV10": {"on_each_member's_sign": {"agree": 2, "disagree": 0}, "on_each_pair's_order": {"agree": 1, "disagree": 0}, "mean_difference": -105.0, "mean_absolute_difference_as_percent_of_the_mean_size": 14.1, "mean_absolute_difference_in_changes_between_members_as_percent_of_their_mean_size": 10.3}, "PBEsol against r²SCAN+rVV10": {"on_each_member's_sign": {"agree": 2, "disagree": 0}, "on_each_pair's_order": {"agree": 1, "disagree": 0}, "mean_difference": -119.0, "mean_absolute_difference_as_percent_of_the_mean_size": 15.9, "mean_absolute_difference_in_changes_between_members_as_percent_of_their_mean_size": 0.7}, "LDA against r²SCAN+rVV10": {"on_each_member's_sign": {"agree": 2, "disagree": 0}, "on_each_pair's_order": {"agree": 1, "disagree": 0}, "mean_difference": 3.8, "mean_absolute_difference_as_percent_of_the_mean_size": 3.3, "mean_absolute_difference_in_changes_between_members_as_percent_of_their_mean_size": 25.0}, "one-shot HSE06 against r²SCAN+rVV10": {"on_each_member's_sign": {"agree": 2, "disagree": 0}, "on_each_pair's_order": {"agree": 1, "disagree": 0}, "mean_difference": -173.0, "mean_absolute_difference_as_percent_of_the_mean_size": 23.1, "mean_absolute_difference_in_changes_between_members_as_percent_of_their_mean_size": 12.7}, "HSE06 against r²SCAN+rVV10": {"on_each_member's_sign": {"agree": 2, "disagree": 0}, "on_each_pair's_order": {"agree": 1, "disagree": 0}, "mean_difference": -173.0, "mean_absolute_difference_as_percent_of_the_mean_size": 23.2, "mean_absolute_difference_in_changes_between_members_as_percent_of_their_mean_size": 12.8}}}, {"quantity": "the film's gap, in eV", "methods_and_checks": ["Single points, in VASP unless another code is named, on r²SCAN+rVV10 structures that the learned potential PET-MAD searched, at 0 K with static nuclei. One-shot HSE06 is HSE06's energy and levels on r²SCAN+rVV10's orbitals, without self-consistency. The crystals' ionisation energies in HSE06, one-shot or self-consistent, against 9 from photoemission on oxides and GaN: 7% off on average (our mark is 10%), and 3 are too large in size; the changes between them are 71% off (mark 50%), and 24 of 27 go the right way. This missed our marks. A search with twice the effort, from another seed, found a lower form, by over 0.02 J/m², in 0 of 40 bare films that keep their phase. The largest gain was 0.00 J/m², or 0% of their mean surface energy. The records give the forms so found, but a film with no such start may have missed as much. One-shot gaps are wider than self-consistent ones by 10% in TiO2, 32% in CeO2, and within 5% of them in our other compounds that had both."], "members": [{"member": "at its crystal's own lattice", "note": "It has left its phase, as it was cut, and its middle fits the non-polar orthorhombic (Pbcn) crystal.", "r²SCAN+rVV10": 4.5, "one-shot HSE06": 5.76, "HSE06": 5.63}, {"member": "with its lattice free", "note": "It has left its phase, as it was cut. DFT relaxed no start in that phase.", "r²SCAN+rVV10": 4.94, "one-shot HSE06": 6.25, "HSE06": 6.11}], "agreement": {"margin": 0.05, "all methods": {"on_each_member's_sign": {"agree": 2, "disagree": 0}, "on_each_pair's_order": {"agree": 1, "disagree": 0}}, "one-shot HSE06 against r²SCAN+rVV10": {"on_each_member's_sign": {"agree": 2, "disagree": 0}, "on_each_pair's_order": {"agree": 1, "disagree": 0}, "mean_difference": 1.28, "mean_absolute_difference_as_percent_of_the_mean_size": 27.2, "mean_absolute_difference_in_changes_between_members_as_percent_of_their_mean_size": 11.4}, "HSE06 against r²SCAN+rVV10": {"on_each_member's_sign": {"agree": 2, "disagree": 0}, "on_each_pair's_order": {"agree": 1, "disagree": 0}, "mean_difference": 1.15, "mean_absolute_difference_as_percent_of_the_mean_size": 24.4, "mean_absolute_difference_in_changes_between_members_as_percent_of_their_mean_size": 9.1}}}, {"quantity": "the vacuum's level beside the polarisation's negative face, over that beside its positive one, in eV", "methods_and_checks": ["Single points, in VASP unless another code is named, on r²SCAN+rVV10 structures that the learned potential PET-MAD searched, at 0 K with static nuclei. One-shot HSE06 is HSE06's energy and levels on r²SCAN+rVV10's orbitals, without self-consistency. It hasn't been checked against measurements. A search with twice the effort, from another seed, found a lower form, by over 0.02 J/m², in 0 of 40 bare films that keep their phase. The largest gain was 0.00 J/m², or 0% of their mean surface energy. The records give the forms so found, but a film with no such start may have missed as much."], "members": [{"member": "at its crystal's own lattice", "note": "It has left its phase, as it was cut, and its middle fits the non-polar orthorhombic (Pbcn) crystal.", "r²SCAN+rVV10": 0.0, "r²SCAN": 0.0, "PBEsol": 0.0, "LDA": 0.0}, {"member": "with its lattice free", "note": "It has left its phase, as it was cut. DFT relaxed no start in that phase.", "r²SCAN+rVV10": 0.0, "r²SCAN": 0.0, "PBEsol": 0.0, "LDA": 0.0}], "agreement": {"margin": 0.05, "all methods": {"on_each_member's_sign": {"agree": 0, "disagree": 0, "too_close_to_tell": 2}, "on_each_pair's_order": {"agree": 0, "disagree": 0, "too_close_to_tell": 1}}, "r²SCAN against r²SCAN+rVV10": {"on_each_member's_sign": {"agree": 0, "disagree": 0, "too_close_to_tell": 2}, "on_each_pair's_order": {"agree": 0, "disagree": 0, "too_close_to_tell": 1}, "mean_difference": 0.0, "mean_absolute_difference_as_percent_of_the_mean_size": null, "mean_absolute_difference_in_changes_between_members_as_percent_of_their_mean_size": null}, "PBEsol against r²SCAN+rVV10": {"on_each_member's_sign": {"agree": 0, "disagree": 0, "too_close_to_tell": 2}, "on_each_pair's_order": {"agree": 0, "disagree": 0, "too_close_to_tell": 1}, "mean_difference": 0.0, "mean_absolute_difference_as_percent_of_the_mean_size": null, "mean_absolute_difference_in_changes_between_members_as_percent_of_their_mean_size": null}, "LDA against r²SCAN+rVV10": {"on_each_member's_sign": {"agree": 0, "disagree": 0, "too_close_to_tell": 2}, "on_each_pair's_order": {"agree": 0, "disagree": 0, "too_close_to_tell": 1}, "mean_difference": 0.0, "mean_absolute_difference_as_percent_of_the_mean_size": null, "mean_absolute_difference_in_changes_between_members_as_percent_of_their_mean_size": null}}}]}